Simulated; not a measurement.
{"formula": "Mg3VO4", "space_group": "Cmmm", "property": "electronic permittivity and Born charges", "method": {"name": "HSE06 perturbation theory, with the ions held, on the structure from r²SCAN+U (U = 1 eV on V), in its magnetic order", "program": "dft", "known_error": "In our tests of HSE06 on 15 magnetic insulators, beside four in which it gave no value or didn't finish, the electronic permittivity was typically 6% from the measured one, and no crystal's mean error was much over 10%, except in two compounds of Eu, whose values were 20 and 51% too high."}, "notes": ["The indices and the reflectance, at normal incidence, hold well below the gap and above the vibrations, and the polarisability is by Clausius and Mossotti's relation. A single permittivity is a mean over directions, and the single index and the reflectance follow from the mean electronic permittivity. The principal indices are listed lowest first, and the birefringence is their spread.", "Tensors have x along a and y in the plane of a and b, and a Born tensor is that of the atom at its site's listed position, with a row for each direction of the field. An element's sites are numbered in the structure's order.", "The structure's stability wasn't tested in HSE06.", "The remaining notes are on the crystal's structure and ground state.", "In our tests on oxides, the gap in r²SCAN with a U missed measured ones by 0.5 eV on average, and was about as often too wide as too narrow.", "r²SCAN+U can choose the wrong magnetic order, or give one to a crystal that really has none."], "caution": "The crystal's structure or ground state is in some doubt; see the notes after the results.", "structure": {"cell": {"a": 6.017, "b": 8.494, "c": 2.976}, "sites": [["Mg", "2a", 0, 0, 0], ["Mg", "4f", 0.25, 0.25, 0.5], ["V", "2b", 0.5, 0, 0], ["O", "4h", 0.2414, 0, 0.5], ["O", "4i", 0, 0.2467, 0]], "relaxed_in": "r²SCAN+U (U = 1 eV on V)", "starting_structure": "a calculated one from the Open Quantum Materials Database"}, "values": {"electronic_permittivity": 3.46, "refractive_index": 1.86, "principal_refractive_indices": [1.829, 1.84, 1.91], "birefringence": 0.082, "reflectance_below_the_gap": 0.09, "electronic_polarisability_Å3_per_formula_unit": 8.18, "electronic_permittivity_tensor": [[3.34, 0, 0], [0, 3.39, 0], [0, 0, 3.65]], "born_charges_e": [{"site": "Mg1", "mean": 2.2, "tensor": [[2.39, 0, 0], [0, 2.18, 0], [0, 0, 2.03]]}, {"site": "Mg2", "mean": 2.06, "tensor": [[2.04, -0.26, 0], [-0.3, 2.11, 0], [0, 0, 2.03]]}, {"site": "V", "mean": 1.63, "tensor": [[1.52, 0, 0], [0, 1.57, 0], [0, 0, 1.79]]}, {"site": "O1", "mean": -1.98, "tensor": [[-2.13, 0, 0], [0, -1.69, 0], [0, 0, -2.12]]}, {"site": "O2", "mean": -1.99, "tensor": [[-1.86, 0, 0], [0, -2.29, 0], [0, 0, -1.82]]}]}, "ground_state": {"method": "r²SCAN+U", "program": "dft", "energy_above_hull_meV_per_atom": 6, "magnetic_order": "antiferromagnetic"}, "notes_on_the_results": {"notes": ["The remaining notes are on the crystal's structure and ground state.", "The lowest calculated mixture of competing phases rests on the fitted energy of V, with which that metal's compounds are usually off by 0.1 eV for each of its atoms, and seldom by over 0.3. Alloys and other metal-rich compounds of V are left out in r²SCAN+U, and one of them might lower the mixture."]}, "run_times": {"this_property": ["HSE06 single point (16 atoms, 36 k-points, spin-polarised): 2.9 min on 16 vCPUs (Intel Xeon).", "HSE06 DFPT permittivity and Born charges with their ground state (16 atoms, 36 k-points, spin-polarised): 12 min on 16 vCPUs (Intel Xeon).", "Together these used 4.1 vCPU-hours."]}}